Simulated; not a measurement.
{"series": "SiF2*, on the clean faces of conductors", "what_changes": "the face", "about": "These values are gathered from the members' own records, and the series may have further members that aren't given here. A pair of members is compared in the methods that have both. The methods disagree on it if two put it in opposite orders, each by more than any stated margin, and it's otherwise too close to tell if one is within that margin. Signs are counted likewise. A percentage is null where the mean size is within the margin. Agreement between methods doesn't show that they're right.", "quantities": [{"quantity": "the energy of SiF2(g) → SiF2*, in eV", "methods_and_checks": ["Plane-wave PAW DFT. rev-vdW-DF2 made the structures and vibrations, from starts that learned potentials proposed, and r²SCAN+rVV10, optB88-vdW and RPBE are single points on those structures. optB88-vdW is close kin to rev-vdW-DF2, so their agreement shows little, and RPBE has no dispersion, so it binds large fragments too weakly. A star marks what is adsorbed. Each fragment is alone in its cell on a clean face, where a film that grows is crowded and rough. Energies are electronic, with no zero-point energy unless they say so. Against 9 binding energies of H, O and small molecules on Ru, Rh and Ir, derived from measurements, the mean absolute error was 0.33 eV (29% of the mean size) in rev-vdW-DF2, 0.49 (43%) in r²SCAN+rVV10, 0.33 (29%) in optB88-vdW and 0.29 (25%) in RPBE. In rev-vdW-DF2, all of them were too strong. RPBE's error is mostly that of NH₃ and two alkanes, which it binds too weakly or not at all. In rev-vdW-DF2, 7 differences between them of over 0.2 eV (0.61 on average) were 25% off, and 100% had the right sign. So rev-vdW-DF2 missed our pass mark (0.2 eV and 25%, with differences under 50% off and 85% right in sign). Trends between faces are barely tested. No measured case had a halogen, a precursor or a large ligand, or was on Mo or a compound."], "members": [{"member": "C49-TiSi₂(021)", "rev-vdW-DF2": -1.91, "r²SCAN+rVV10": -2.39, "optB88-vdW": -1.86, "RPBE": -1.52}, {"member": "C54-TiSi₂(111)", "rev-vdW-DF2": -1.66, "r²SCAN+rVV10": -2.0, "optB88-vdW": -1.61, "RPBE": -1.22}, {"member": "C54-TiSi₂(131)", "rev-vdW-DF2": -2.49, "r²SCAN+rVV10": -2.98, "optB88-vdW": -2.43, "RPBE": -1.97}, {"member": "CoSi(100)", "rev-vdW-DF2": -2.13, "r²SCAN+rVV10": -2.54, "optB88-vdW": -2.11, "RPBE": -1.72}, {"member": "CoSi₂(110)", "rev-vdW-DF2": -1.94, "r²SCAN+rVV10": -2.45, "optB88-vdW": -1.9, "RPBE": -1.5}, {"member": "CoSi₂(111)", "rev-vdW-DF2": -2.01, "r²SCAN+rVV10": -2.57, "optB88-vdW": -1.94, "RPBE": -1.59}, {"member": "CsCl-type RuSi(110)", "rev-vdW-DF2": -2.34, "r²SCAN+rVV10": -2.74, "optB88-vdW": -2.26, "RPBE": -1.84}, {"member": "HfSi(210)", "rev-vdW-DF2": -1.9, "r²SCAN+rVV10": -2.23, "optB88-vdW": -1.88, "RPBE": -1.36}, {"member": "Ir(100)", "rev-vdW-DF2": -3.37, "r²SCAN+rVV10": -4.0, "optB88-vdW": -3.34, "RPBE": -2.86}, {"member": "Ir(111)", "rev-vdW-DF2": -3.16, "r²SCAN+rVV10": -3.8, "optB88-vdW": -3.11, "RPBE": -2.64}, {"member": "Ir(211)", "rev-vdW-DF2": -3.37, "r²SCAN+rVV10": -3.99, "optB88-vdW": -3.32, "RPBE": -2.88}, {"member": "IrSi(011)", "rev-vdW-DF2": -2.83, "r²SCAN+rVV10": -3.43, "optB88-vdW": -2.75, "RPBE": -2.31}, {"member": "MnP-type RhSi(011)", "rev-vdW-DF2": -2.48, "r²SCAN+rVV10": -2.94, "optB88-vdW": -2.43, "RPBE": -1.94}, {"member": "Mo(110)", "rev-vdW-DF2": -2.4, "r²SCAN+rVV10": -2.89, "optB88-vdW": -2.36, "RPBE": -1.92}, {"member": "Mo(111)", "rev-vdW-DF2": -3.01, "r²SCAN+rVV10": -3.64, "optB88-vdW": -2.89, "RPBE": -2.41}, {"member": "Mo(321)", "rev-vdW-DF2": -2.97, "r²SCAN+rVV10": -3.53, "optB88-vdW": -2.87, "RPBE": -2.39}, {"member": "Mo₃Si(110)", "rev-vdW-DF2": -1.95, "r²SCAN+rVV10": -2.31, "optB88-vdW": -1.92, "RPBE": -1.55}, {"member": "Mo₅Si₃(110)", "rev-vdW-DF2": -2.22, "r²SCAN+rVV10": -2.6, "optB88-vdW": -2.2, "RPBE": -1.75}, {"member": "NbSi₂(10-12)", "rev-vdW-DF2": -1.8, "r²SCAN+rVV10": -2.14, "optB88-vdW": -1.76, "RPBE": -1.38}, {"member": "NiSi(010)", "note": "In DFT 1 of its 5 starts didn't stay whole, and the lowest of those became SiF* + F*, so this minimum may be a high and short-lived one, whose energy is no guide to how strongly the face binds it.", "rev-vdW-DF2": -2.17, "r²SCAN+rVV10": -2.72, "optB88-vdW": -2.15, "RPBE": -1.75}, {"member": "NiSi(111)", "note": "In DFT 1 of its 5 starts didn't stay whole, and the lowest of those became SiF* + F*, so this minimum may be a high and short-lived one, whose energy is no guide to how strongly the face binds it.", "rev-vdW-DF2": -2.09, "r²SCAN+rVV10": -2.56, "optB88-vdW": -2.08, "RPBE": -1.73}, {"member": "NiSi₂(111)", "rev-vdW-DF2": -1.43, "r²SCAN+rVV10": -1.78, "optB88-vdW": -1.45, "RPBE": -1.08}, {"member": "Pt(111)", "rev-vdW-DF2": -3.31, "r²SCAN+rVV10": -3.97, "optB88-vdW": -3.28, "RPBE": -2.76}, {"member": "PtSi(011)", "rev-vdW-DF2": -1.91, "r²SCAN+rVV10": -2.29, "optB88-vdW": -1.9, "RPBE": -1.45}, {"member": "Ru(0001)", "rev-vdW-DF2": -2.76, "r²SCAN+rVV10": -3.3, "optB88-vdW": -2.7, "RPBE": -2.25}, {"member": "TaSi₂(10-12)", "rev-vdW-DF2": -1.74, "r²SCAN+rVV10": -2.11, "optB88-vdW": -1.7, "RPBE": -1.31}, {"member": "Ti₅Si₃(0001)", "note": "It has no spin in r²SCAN+rVV10, which would make the slab a stronger magnet. Its energy includes rev-vdW-DF2's change with spin less the clean slab's, of -0.01 eV. It had the program's warning on its electronic state: unconfirmed state.", "rev-vdW-DF2": -2.69, "r²SCAN+rVV10": -3.06, "optB88-vdW": -2.66, "RPBE": -1.95}, {"member": "W(110)", "rev-vdW-DF2": -2.49, "r²SCAN+rVV10": -3.06, "optB88-vdW": -2.41, "RPBE": -2.0}, {"member": "ZrSi₂(021)", "rev-vdW-DF2": -2.09, "r²SCAN+rVV10": -2.57, "optB88-vdW": -2.03, "RPBE": -1.71}, {"member": "hexagonal MoSi₂(10-11)", "rev-vdW-DF2": -2.14, "r²SCAN+rVV10": -2.57, "optB88-vdW": -2.11, "RPBE": -1.65}, {"member": "tetragonal MoSi₂(110)", "rev-vdW-DF2": -2.12, "r²SCAN+rVV10": -2.43, "optB88-vdW": -2.08, "RPBE": -1.68}, {"member": "tetragonal MoSi₂(112)", "rev-vdW-DF2": -1.79, "r²SCAN+rVV10": -2.23, "optB88-vdW": -1.76, "RPBE": -1.33}, {"member": "tetragonal WSi₂(112)", "rev-vdW-DF2": -1.85, "r²SCAN+rVV10": -2.33, "optB88-vdW": -1.83, "RPBE": -1.39}, {"member": "δ-Ni₂Si(100)", "rev-vdW-DF2": -2.24, "r²SCAN+rVV10": -2.73, "optB88-vdW": -2.18, "RPBE": -1.76}], "agreement": {"margin": 0.05, "all methods but RPBE": {"on_each_member's_sign": {"agree": 34, "disagree": 0}, "on_each_pair's_order": {"agree": 498, "disagree": 2, "too_close_to_tell": 61}}, "all methods": {"on_each_member's_sign": {"agree": 34, "disagree": 0}, "on_each_pair's_order": {"agree": 486, "disagree": 3, "too_close_to_tell": 72}}, "r²SCAN+rVV10 against rev-vdW-DF2": {"on_each_member's_sign": {"agree": 34, "disagree": 0}, "on_each_pair's_order": {"agree": 505, "disagree": 1, "too_close_to_tell": 55}, "mean_difference": -0.474, "mean_absolute_difference_as_percent_of_the_mean_size": 20.5, "mean_absolute_difference_in_changes_between_members_as_percent_of_their_mean_size": 20.3}, "optB88-vdW against rev-vdW-DF2": {"on_each_member's_sign": {"agree": 34, "disagree": 0}, "on_each_pair's_order": {"agree": 518, "disagree": 0, "too_close_to_tell": 43}, "mean_difference": 0.0441, "mean_absolute_difference_as_percent_of_the_mean_size": 2.0, "mean_absolute_difference_in_changes_between_members_as_percent_of_their_mean_size": 5.2}, "RPBE against rev-vdW-DF2": {"on_each_member's_sign": {"agree": 34, "disagree": 0}, "on_each_pair's_order": {"agree": 508, "disagree": 0, "too_close_to_tell": 53}, "mean_difference": 0.477, "mean_absolute_difference_as_percent_of_the_mean_size": 20.6, "mean_absolute_difference_in_changes_between_members_as_percent_of_their_mean_size": 14.0}}}]}